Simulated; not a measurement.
{"formula": "C18H14FNO3S", "space_group": "P-1", "property": "spin–orbit splittings at the band edges", "method": {"name": "r²SCAN with spin–orbit coupling", "program": "dft", "known_error": "In our tests on 11 semiconductors with no atom heavier than tellurium, r²SCAN's split-off energies were typically 5% under the measured ones (in Carrier and Wei, arXiv:cond-mat/0403409), while its gaps are usually too narrow, and its spin splittings have had only one test against measurement (Sakano et al., arXiv:1205.3005)."}, "notes": ["The bands, and so the gap, were made self-consistent with spin–orbit coupling, with no atom moved.", "The crystal has an inversion, which with time reversal keeps every level twofold, so no band's spins are split.", "Coordinates of k are in the reciprocal axes of the conventional cell.", "The remaining notes are on the crystal's structure and ground state.", "In a crystal of molecules, the gap in r²SCAN+rVV10 was typically 35 to 45% narrower than by G₀W₀ in our tests."], "structure": {"cell": {"a": 8.081, "b": 9.419, "c": 11.314, "alpha": 102.22, "beta": 108.69, "gamma": 103.03}, "sites": [["C", "2i", 0.0335, 0.4785, 0.1854], ["C", "2i", 0.0666, 0.3513, 0.1241], ["C", "2i", 0.1469, 0.6229, 0.2026], ["C", "2i", 0.2113, 0.3631, 0.0817], ["C", "2i", 0.2095, 0.1689, 0.6391], ["C", "2i", 0.2229, 0.1206, 0.5185], ["C", "2i", 0.2358, 0.3228, 0.6951], ["C", "2i", 0.2285, 0.8153, 0.6943], ["C", "2i", 0.2341, 0.7726, 0.5707], ["C", "2i", 0.2621, 0.2276, 0.4561], ["C", "2i", 0.2741, 0.4287, 0.6307], ["C", "2i", 0.2868, 0.3813, 0.5098], ["C", "2i", 0.2925, 0.638, 0.161], ["C", "2i", 0.3253, 0.5082, 0.1014], ["C", "2i", 0.3897, 0.8614, 0.8056], ["C", "2i", 0.3997, 0.7755, 0.5569], ["C", "2i", 0.4399, 0.1819, 0.3317], ["C", "2i", 0.4444, 0.1381, 0.2066], ["H", "2i", 0.0806, 0.5374, 0.783], ["H", "2i", 0.1191, 0.724, 0.2472], ["H", "2i", 0.0998, 0.8147, 0.7047], ["H", "2i", 0.1083, 0.7363, 0.484], ["H", "2i", 0.18, 0.087, 0.6898], ["H", "2i", 0.1612, 0.0396, 0.1072], ["H", "2i", 0.2041, 0.0016, 0.4732], ["H", "2i", 0.2287, 0.3597, 0.7902], ["H", "2i", 0.2952, 0.5488, 0.6743], ["H", "2i", 0.316, 0.4615, 0.4575], ["H", "2i", 0.3812, 0.75, 0.1739], ["H", "2i", 0.3879, 0.8963, 0.9026], ["H", "2i", 0.4043, 0.7424, 0.4606], ["H", "2i", 0.4382, 0.5193, 0.0689], ["O", "2i", 0.0668, 0.1073, 0.8905], ["O", "2i", 0.2711, 0.179, 0.3341], ["O", "2i", 0.4031, 0.2444, 0.9711], ["N", "2i", 0.2776, 0.09, 0.0945], ["S", "2i", 0.2404, 0.1958, -0.0029], ["F", "2i", 0.045, 0.7884, 0.8968]], "relaxed_in": "r²SCAN+rVV10", "starting_structure": "a measured one from the Crystallography Open Database"}, "values": {"r²SCAN_gap_without_the_coupling_eV": 3.43, "r²SCAN_gap_with_the_coupling_eV": 3.43, "valence_top_at": "zone-boundary point k = (0, 0.5, 0)", "conduction_bottom_at": "zone-boundary point k = (−0.5, 0.5, 0.5)", "valence_spin_splitting_meV": 0, "valence_spin_splitting_coefficient_α_eV_Å": 0, "conduction_spin_splitting_meV": 0, "conduction_spin_splitting_coefficient_α_eV_Å": 0}, "ground_state": {"method": "r²SCAN+rVV10", "program": "dft", "energy_above_hull_meV_per_atom": 268, "magnetic_order": "none"}, "notes_on_the_results": {"notes": ["Without the coupling, neither edge is a threefold level that lies clear of the other bands, so no split-off energy is given."]}, "run_times": {"this_property": ["r²SCAN single point, 2 runs (76 atoms): 7 s (12 k-points) and 20 s (60 k-points) on 16 vCPUs (AMD EPYC).", "r²SCAN single point with band energies, 3 runs (76 atoms, 12 k-points): from 11 s (bands at 15 k-points) to 29 s (bands at 70 k-points) on 16 vCPUs (AMD EPYC), summing to 60 s.", "r²SCAN+SOC single point with band energies (76 atoms, 12 k-points, with a search for the band edges over many further k-points): 24 s on 16 vCPUs (AMD EPYC).", "Together these used 30 vCPU-minutes."]}}